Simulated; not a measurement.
{"formula": "Cu(C4H4N2)(SCN)", "space_group": "P2_1", "property": "electronic permittivity and Born charges", "method": {"name": "HSE06 perturbation theory, with the ions held, on the structure from r²SCAN+rVV10", "program": "dft", "known_error": "In our tests of HSE06 on 19 crystals without moments, the electronic permittivity was typically 2% from the measured one, and at worst 35% too low, but no tested crystal was molecular or hydrogen-bonded."}, "notes": ["The indices and the reflectance, at normal incidence, hold well below the gap and above the vibrations, and the polarisability is by Clausius and Mossotti's relation. A single permittivity is a mean over directions, and the single index and the reflectance follow from the mean electronic permittivity. The principal indices are listed lowest first, and the birefringence is their spread.", "Tensors have x along a and y in the plane of a and b, and a Born tensor is that of the atom at its site's listed position, with a row for each direction of the field. An element's sites are numbered in the structure's order.", "The structure's stability wasn't tested in HSE06.", "The remaining notes are on the crystal's structure and ground state.", "r²SCAN+rVV10 puts Cu's and Ag's filled d levels too high, so such a compound's gap is typically 0.6 to 1.1 eV too narrow, and can close."], "caution": "Some of these results are doubtful; see the notes after them.", "values": {"electronic_permittivity": 3.43, "refractive_index": 1.85, "principal_refractive_indices": [1.65, 1.834, 2.047], "birefringence": 0.397, "reflectance_below_the_gap": 0.089, "electronic_polarisability_Å3_per_formula_unit": 16.7, "electronic_permittivity_tensor": [[2.8, 0, -0.21], [0, 4.19, 0], [-0.21, 0, 3.28]], "born_charges_e": [{"site": "Cu", "mean": 0.58, "tensor": [[0.81, -0.03, -0.08], [-0.09, 0.35, 0.23], [0.1, 0.15, 0.59]]}, {"site": "C1", "mean": 0.13, "tensor": [[0.12, -0.1, -0.03], [-0.04, 0.03, 0.15], [-0.09, 0.41, 0.24]]}, {"site": "C2", "mean": -0.05, "tensor": [[-0.05, 0.1, 0.01], [0.03, -0.05, -0.06], [0.09, -0.33, -0.04]]}, {"site": "C3", "mean": 0.68, "tensor": [[-0.21, 0.19, 0.02], [0.3, 2.3, -0.18], [-0.06, -0.6, -0.04]]}, {"site": "C4", "mean": 0.03, "tensor": [[-0.06, -0.06, 0.09], [-0.07, 0.29, -0.12], [0.05, 0, -0.14]]}, {"site": "C5", "mean": 0.01, "tensor": [[0.12, 0.07, -0.1], [0.02, -0.27, 0.14], [-0.04, 0.17, 0.19]]}, {"site": "N1", "mean": -0.38, "tensor": [[-0.33, -0.04, 0.02], [0.07, -0.4, -0.25], [-0.01, 0.09, -0.41]]}, {"site": "N2", "mean": -0.14, "tensor": [[-0.34, 0.02, 0], [-0.03, 0.02, 0], [-0.06, -0.45, -0.08]]}, {"site": "N3", "mean": -0.78, "tensor": [[-0.46, -0.08, 0.05], [-0.15, -1.3, -0.07], [0.05, 0.36, -0.58]]}, {"site": "H1", "mean": 0.13, "tensor": [[0.17, 0.02, -0.01], [0.01, 0.07, -0.04], [0.01, -0.03, 0.14]]}, {"site": "H2", "mean": 0.2, "tensor": [[0.19, 0.03, 0], [0.01, 0.25, 0.02], [0, 0.01, 0.17]]}, {"site": "H3", "mean": 0.16, "tensor": [[0.15, 0.02, 0.02], [0.01, 0.11, 0.02], [0.01, -0.02, 0.2]]}, {"site": "H4", "mean": 0.14, "tensor": [[0.16, 0.04, 0], [0.04, 0.15, -0.03], [-0.01, 0, 0.1]]}, {"site": "S", "mean": -0.72, "tensor": [[-0.28, -0.11, 0], [-0.18, -1.54, 0.11], [-0.05, 0.3, -0.35]]}]}, "structure": {"cell": {"a": 3.695, "b": 10.457, "c": 8.198, "beta": 98.17}, "sites": [["Cu", "2a", 0.2016, 0, 0.0967], ["C", "2a", 0.1078, 0.8489, 0.5483], ["C", "2a", 0.194, 0.7192, 0.5462], ["C", "2a", 0.2881, 0.2895, 0.0848], ["C", "2a", 0.3052, 0.6728, 0.404], ["C", "2a", 0.3201, 0.7581, 0.2753], ["N", "2a", 0.1264, 0.928, 0.4229], ["N", "2a", 0.2335, 0.8818, 0.2854], ["N", "2a", 0.2443, 0.1789, 0.097], ["H", "2a", 0.019, 0.893, 0.6557], ["H", "2a", 0.1707, 0.6583, 0.6508], ["H", "2a", 0.3812, 0.5738, 0.3914], ["H", "2a", 0.403, 0.7285, 0.1595], ["S", "2a", 0.3452, 0.4447, 0.0697]], "relaxed_in": "r²SCAN+rVV10", "starting_structure": "a measured one from the Crystallography Open Database"}, "ground_state": {"method": "r²SCAN+rVV10", "program": "dft", "energy_above_hull_meV_per_atom": 309, "magnetic_order": "none"}, "notes_on_the_results": {"notes": ["Light that passes straight through the layers has indices of 1.670 and 2.047, which differ by 0.377.", "Where the gap without exact exchange is narrow or closed, as it is here, HSE06's electronic permittivity can be far off.", "The remaining notes are on the crystal's structure and ground state.", "Its volume ends 7% smaller than in the measured structure from which it began. The calculation leaves out thermal and zero-point expansion."]}, "run_times": {"this_property": ["HSE06 single point (28 atoms, 36 k-points): 25 s on 16 vCPUs (AMD EPYC).", "HSE06 DFPT permittivity and Born charges with their ground state (28 atoms, 36 k-points, further k-points of its own for the field's response): 1.9 min on 32 vCPUs (Intel Xeon).", "Together these used 69 vCPU-minutes."]}}